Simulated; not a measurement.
{"material": "amorphous Sn₃₅Zn₃₅In₃₀ oxide", "family": "amorphous oxide semiconductors", "design": {"base": "Zn", "second": "Sn", "second_percent": 35, "third": "In", "third_percent": 30, "fourth": null, "fourth_percent": 0}, "nominal_atomic_percent": {"In": 12.0, "O": 60.0, "Sn": 14.0, "Zn": 14.0}, "method": "One cell of this glass, which learned potentials quenched from the melt and DFT then relaxed. One cell's values scatter about the glass's. Springs kept the hot anions from pairing. So fast a quench leaves more disorder than a real glass has, and the composition may really crystallise or unmix. VASP then calculated the cells in r²SCAN+rVV10 at one k-point, without spin. A cell counts as relaxed if no force is over 0.15 eV/Å. A learned potential proposes how the ions follow a strain or a field, and directions in which it slides are pinned. That can leave one cell's modulus a fifth too high. The moduli are Voigt's averages, an upper bound. Neighbours are counted within 1.32 times the cation's usual distance to its three nearest anions, and their means are over the cations. The mean bond length averages each kind of bond's median. The formation energy is from the elements' crystals and molecules, whose runs had their own cutoff and k-meshes, with no correction. The electrons' responses are plain r²SCAN's. The spectrum is of independent electrons on a finer mesh, with the empty bands raised by HSE06's shift. Tauc's line is fitted where α is 30,000 to 200,000 per cm, and no gap is given where it ends well below the cells' lowest transitions. The index is at 633 nm, from ε∞ in a finite field, with that spectrum's dispersion.", "check_against_measurements": {"summary": "Against measurements on dense films and bulk glasses of oxides and oxynitrides, this method's mean error, and its root-mean-square error in a change, were: density 1% low and 5% (45 cases); Young's modulus 18% low and 21% (29 cases); index 1% high and 3% (34 cases); dielectric constant κ 3% low and 37% (76 cases); Tauc gap 13% low and 23% (31 cases, and 1 with no value). Over amorphous materials of all sorts, they were 1% high and 2% for 50 bond lengths, and 1% high and 13% for 53 coordination numbers. No formation energy or thermal conductivity was compared.", "properties": {"density": {"bar": "met", "least_change_taken_as_resolved": "12%"}, "Young's modulus": {"bar": "missed, with an error in a change of 21% (23% among films), against a bar of 11% and 64% for predicting no change", "least_change_taken_as_resolved": "26%"}, "refractive index": {"bar": "missed, with an error in a change of 4.1% among films, against a bar of 3.5% and 19% for predicting no change", "least_change_taken_as_resolved": "7%"}, "dielectric constant κ": {"bar": "missed, with an error in a change of 37% (45% among films), against a bar of 15% and 90% for predicting no change", "least_change_taken_as_resolved": "57%"}, "mean bond length": {"bar": "missed, with an error in a change of 2.7% among films, against a bar of 2% and 22% for predicting no change", "least_change_taken_as_resolved": "4%"}, "mean coordination number": {"bar": "missed, with an error in a change of 13% (15% among films), against a bar of 10% and 69% for predicting no change", "least_change_taken_as_resolved": "17%"}}}, "atoms_in_the_cell": {"In": 12, "O": 60, "Sn": 14, "Zn": 14}, "density_g_per_cm3": 6.332, "youngs_modulus_gpa": 117.583, "mean_coordination": 5.075, "mean_bond_length_angstrom": 2.061, "formation_energy_ev_per_atom": -1.709, "bulk_modulus_gpa": 104.785, "shear_modulus_gpa": 44.777, "failures": [], "structure_from_the_learned_potential": {"cubic_cell_side_angstrom": 10.896, "positions_angstrom": {"In": [[6.13, 6.363, 7.305], [1.946, 5.31, 10.867], [2.649, 10.3, 9.875], [0.515, 10.407, 1.978], [4.575, 10.68, 1.667], [6.716, 2.7, 0.719], [8.505, 6.493, 4.84], [6.222, 9.151, 4.612], [4.789, 5.498, 4.423], [2.716, 2.251, 0.544], [9.799, 9.265, 9.925], [0.226, 1.193, 5.481]], "O": [[4.042, 3.645, 4.383], [7.383, 7.233, 9.043], [7.142, 9.949, 10.617], [3.565, 6.569, 0.36], [6.107, 2.022, 9.709], [5.84, 4.691, 8.504], [6.787, 2.396, 3.773], [6.517, 10.24, 2.634], [4.177, 6.253, 6.356], [9.354, 4.622, 5.073], [10.658, 10.205, 6.348], [7.472, 10.69, 5.131], [5.642, 7.409, 3.762], [9.271, 10.07, 2.992], [5.087, 2.016, 6.758], [10.297, 7.588, 5.029], [9.288, 1.873, 4.508], [2.514, 0.863, 5.915], [7.337, 7.779, 6.089], [8.786, 1.937, 9.718], [1.302, 4.944, 8.857], [6.036, 7.698, 0.99], [1.315, 5.614, 5.756], [0.601, 8.224, 2.518], [0.262, 5.626, 3.028], [9.065, 8.124, 0.595], [6.842, 4.725, 0.307], [8.484, 6.627, 2.755], [1.059, 2.991, 4.516], [2.451, 0.195, 0.912], [9.917, 3.821, 1.278], [0.074, 2.638, 7.109], [6.76, 5.114, 5.392], [4.958, 7.801, 8.37], [8.191, 1.518, 1.468], [5.199, 5.363, 2.275], [3.713, 3.8, 10.218], [4.843, 1.975, 1.368], [7.828, 2.453, 6.959], [2.121, 3.962, 1.579], [3.545, 9.107, 2.714], [3.005, 6.466, 3.513], [10.21, 10.81, 0.361], [3.028, 3.626, 7.356], [2.037, 8.534, 5.447], [10.146, 7.828, 8.148], [0.922, 2.329, 10.247], [8.689, 10.19, 8.384], [5.983, 10.66, 7.932], [4.445, 9.647, 10.687], [2.857, 9.806, 7.815], [0.977, 10.636, 3.973], [0.824, 9.623, 9.285], [3.372, 1.361, 8.908], [0.181, 6.376, 10.888], [3.976, 0.665, 3.525], [2.098, 7.391, 7.957], [4.495, 9.752, 5.705], [0.394, 1.685, 2.052], [9.122, 4.852, 8.502]], "Sn": [[0.881, 8.897, 7.386], [8.021, 0.735, 3.36], [4.255, 7.308, 2.142], [4.073, 0.342, 7.221], [1.231, 7.022, 4.232], [2.501, 5.582, 7.331], [10.074, 1.955, 0.413], [7.863, 3.342, 5.196], [2.88, 10.187, 4.433], [7.364, 0.502, 9.262], [5.907, 8.416, 9.983], [4.716, 3.032, 8.553], [0.459, 3.61, 2.682], [10.202, 6.885, 1.693]], "Zn": [[3.736, 8.22, 6.929], [10.488, 6.072, 8.995], [6.799, 0.907, 6.482], [7.794, 9.227, 1.537], [10.143, 9.449, 4.594], [2.908, 2.728, 5.482], [7.588, 5.213, 9.502], [8.343, 8.452, 7.596], [4.836, 5.019, 0.339], [9.297, 2.99, 8.135], [1.447, 2.845, 8.504], [4.848, 2.37, 3.326], [6.966, 6.074, 1.803], [0.111, 4.148, 5.849]]}}, "structure_relaxed_by_dft": {"cubic_cell_side_angstrom": 10.883, "positions_angstrom": {"In": [[6.127, 6.361, 7.296], [1.941, 5.306, 10.84], [2.636, 10.29, 9.867], [0.516, 10.389, 1.977], [4.57, 10.668, 1.661], [6.707, 2.705, 0.735], [8.498, 6.474, 4.838], [6.216, 9.136, 4.605], [4.785, 5.496, 4.414], [2.717, 2.253, 0.549], [9.784, 9.248, 9.916], [0.232, 1.191, 5.474]], "O": [[4.034, 3.649, 4.384], [7.38, 7.231, 9.021], [7.13, 9.943, 10.616], [3.552, 6.569, 0.36], [6.099, 2.029, 9.706], [5.842, 4.687, 8.493], [6.782, 2.394, 3.749], [6.499, 10.231, 2.637], [4.179, 6.248, 6.345], [9.357, 4.601, 5.037], [10.643, 10.201, 6.35], [7.478, 10.661, 5.128], [5.63, 7.401, 3.757], [9.252, 10.042, 2.984], [5.101, 2.008, 6.76], [10.281, 7.576, 5.026], [9.281, 1.859, 4.494], [2.515, 0.86, 5.913], [7.324, 7.768, 6.072], [8.782, 1.938, 9.708], [1.29, 4.933, 8.835], [6.028, 7.693, 0.982], [1.315, 5.618, 5.756], [0.605, 8.212, 2.503], [0.26, 5.624, 3.021], [9.043, 8.103, 0.588], [6.847, 4.721, 0.305], [8.473, 6.628, 2.756], [1.056, 2.989, 4.522], [2.444, 0.197, 0.917], [9.886, 3.82, 1.286], [0.085, 2.622, 7.105], [6.759, 5.096, 5.382], [4.93, 7.763, 8.38], [8.182, 1.508, 1.461], [5.195, 5.352, 2.266], [3.705, 3.808, 10.203], [4.829, 1.975, 1.362], [7.831, 2.442, 6.946], [2.097, 3.961, 1.573], [3.535, 9.099, 2.713], [3.0, 6.46, 3.511], [10.191, 10.793, 0.366], [3.037, 3.626, 7.344], [2.037, 8.523, 5.448], [10.132, 7.821, 8.123], [0.919, 2.325, 10.242], [8.672, 10.187, 8.377], [5.962, 10.633, 7.948], [4.434, 9.637, 10.672], [2.856, 9.795, 7.813], [0.973, 10.619, 3.974], [0.811, 9.627, 9.272], [3.361, 1.372, 8.905], [0.183, 6.381, 10.863], [3.971, 0.664, 3.518], [2.097, 7.386, 7.961], [4.499, 9.745, 5.699], [0.387, 1.682, 2.062], [9.11, 4.85, 8.456]], "Sn": [[0.883, 8.888, 7.377], [8.011, 0.723, 3.35], [4.247, 7.301, 2.138], [4.068, 0.345, 7.216], [1.227, 7.018, 4.224], [2.505, 5.58, 7.328], [10.061, 1.951, 0.418], [7.859, 3.328, 5.18], [2.88, 10.175, 4.428], [7.355, 0.509, 9.264], [5.901, 8.416, 9.963], [4.714, 3.034, 8.544], [0.446, 3.608, 2.692], [10.187, 6.873, 1.684]], "Zn": [[3.741, 8.213, 6.917], [10.477, 6.067, 8.961], [6.811, 0.877, 6.489], [7.777, 9.198, 1.543], [10.114, 9.443, 4.601], [2.893, 2.737, 5.482], [7.593, 5.211, 9.487], [8.342, 8.459, 7.56], [4.839, 5.022, 0.326], [9.301, 2.978, 8.13], [1.458, 2.829, 8.496], [4.834, 2.372, 3.327], [6.964, 6.064, 1.796], [0.11, 4.153, 5.872]]}}, "run_times": ["melt and quench on the learned potential PET-MAD-S 1.6 (with VASP's single points, to correct its pressure), 6 runs (100 atoms): 3,570 to 10,404 s each on 16 vCPUs (AMD EPYC).", "r²SCAN+rVV10 relaxation in VASP, 6 runs (100 atoms): 846 to 2,049 s each on 16 vCPUs (AMD EPYC).", "r²SCAN response to a field in VASP, 4 runs (100 atoms): 3,497 to 3,878 s each on 16 vCPUs (AMD EPYC, Intel Xeon).", "r²SCAN+rVV10 force constants in VASP, 4 runs (100 atoms): 1,923 to 2,453 s each on 16 vCPUs (AMD EPYC).", "r²SCAN+rVV10 elastic constants in VASP, 6 runs (100 atoms): 2,336 to 4,171 s each on 16 vCPUs (AMD EPYC, Intel Xeon).", "HSE06 levels in VASP, 4 runs (100 atoms): 210 to 438 s each on 16 vCPUs (AMD EPYC, Intel Xeon).", "r²SCAN optical spectrum in VASP, 4 runs (100 atoms): 1,493 to 3,255 s each on 16 vCPUs (AMD EPYC)."]}